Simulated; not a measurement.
{"film": "amorphous Ga–Zn oxide (Ga:Zn = 1:5)", "defect": "one H in an oxygen vacancy", "method": "Plane-wave PAW DFT in VASP 6.6.1, with the potentials In_d, Ga_d_GW, Zn, O and H, at 450 eV, in a periodic amorphous cell of about 72 metal atoms, made self-consistent at the one k-point (¼, ¼, ¼). Each run begins with a rough one in PBEsol, which in a charged cell gives a BRMIX warning, as it starts from neutral atoms. Every run is a single point at a structure that r²SCAN relaxed in our DFT code, in a cell that a learned potential had quenched. A defect's structure is a minimum from a search about one site. It needn't be the lowest there, nor its charge the stable one. The cell has one defect for about 100 O, and a uniform background cancels any charge. Its O are matched to the perfect film's by the least movement, which also names any vacant site, and a distance from the defect is from the nearest of that site and its H. r²SCAN and LAK are meta-GGAs, and HSE06 is a screened hybrid. A shift is a core electron's binding energy, as XPS sees it, less its element's mean in the perfect cell. An initial-state shift has no hole, and is that of the depth of r²SCAN's 1s level, for the metals too. A shift with the hole comes from the cost in total energy of taking an electron from one atom's O 1s, In 3d, Ga 2p or Zn 2p shell and out of the cell, while the valence electrons relax, without spin, and the atoms and the other core electrons are held. That cost less the 1s level's depth is set against its mean over eight O, or two atoms of that metal, drawn at random from the perfect cell, and the difference is added to the initial-state shift. A defect's cell is aligned with the perfect one on the levels of the half of the atoms that lie furthest from the defect. The atoms described are any hydroxyl's O, the nearest metal to any H on metal and, where electrons are trapped, the nearby metal or pair of metals whose spheres gain most s electrons in r²SCAN. Beside an H, those must also match the metals that hold the electrons in our DFT code. If that leaves no O or no metal, the most changed one is added, which is that within 4 Å whose 1s level the defect moves most, up or down. In, Ga and Zn count as bonded to O within 2.65, 2.35 and 2.5 Å, and to H within 2.45, 2.2 and 2.25, and H to O within 1.3.", "film's_making": "The film is modelled by 7 cubic, periodic and stoichiometric cells of 150 atoms, with no surface and no hydrogen of their own. A learned potential cooled each from a melt, at 30 K/ps from 1,900 to 700 K, at no pressure. Most compositions were cooled more slowly, but those like this one then tend to crystallise. 1 more of this film's cells was dropped for beginning to crystallise. r²SCAN relaxed the cells to zero pressure, though a cube keeps a shear stress of about 1 GPa, and aged them: it put a vacancy (neutral, and +2) or a proton at each O, or a hydride beside each metal atom, relaxed, undid that and relaxed again, and kept any form that was over 0.04 eV lower with no O–O or metal–metal bond. A wider search can still find lower ones. A sputtered or ALD film isn't made so, and its structure may differ.", "known_errors": "An initial-state shift can have the wrong sign beside a defect: in our first 450 or so defects, r²SCAN's hole added 0.4 to 1.0 eV at a hydroxyl, and took 0.3 to 1.0 eV from a metal with trapped electrons, 0.2 ± 0.1 from a hydride's metal and 0.1 ± 0.2 from an O beside a vacancy. Beside a charged defect that was alone, with no free carriers, the shifts would be roughly 0.2 eV higher for each positive charge and lower for each negative one, which can be 100% of them, and that isn't added. The few drawn atoms leave the zero of the shifts with a hole unsure by about 0.04 eV, or 8% of a shift of 0.5 eV. In five defects' cells, a cutoff of 600 eV or four k-points moved r²SCAN's shifts by at most 0.01 eV, or 2% of their mean size. Between gases, such shifts were within about 5% of those of PySCF with all electrons, though each metal had only two or three gases. No larger cell was tried, and no second code has repeated a film.", "lab_check": "Against hydroxyls' measured O 1s shifts in eight crystalline hydroxides and oxyhydroxides, r²SCAN's were 14% (0.16 eV) off on average, mostly too small, which passes our bar of 25%. LAK's and HSE06's were 12% off. In amorphous InGaZnO₄, ZnGa₂O₄ and ZnAl₂O₄, seven separations of O 1s from a metal's line, less the same in that metal's own oxide, were 92% (0.23 eV) off in r²SCAN, which misses that bar, though the sources themselves scatter by 0.1 to 0.3 eV. The shifts of metal–metal bonds in GaSe and InSe had the right sign and were 33% too small, but are too few for a test. No shift at a vacancy or a hydride was checked.", "series": "XPS shifts: single H atoms in oxygen vacancies in amorphous Ga–Zn oxide (Ga:Zn = 1:5)", "cell": {"name": "cell 7, site 131", "atoms_with_no_defect": "Ga12 Zn60 O78", "side_Å": 12.29, "film's_density_g/cm³": 5.27}, "charge": "−1", "hydrogen_is": "H on metal", "metals_about_the_vacant_site_in_the_perfect_film": "GaZn3", "atoms_within_4_Å_of_the_defect_or_described_below,_by_their_numbers_in_this_cell,_xyz_in_Å": "the vacant site: -1.63 1.12 0.29; H 149: 0.00 0.00 0.00; Zn 51: -1.27 -0.82 -0.56; Ga 6: -0.80 2.51 0.32; Zn 17: -3.18 1.98 0.23; Ga 2: 1.02 -1.34 0.75; O 111: 1.05 2.18 -0.34; O 125: 0.10 -2.46 -0.50; O 97: 0.41 -0.67 2.39; O 77: -0.63 2.42 2.22; O 84: 2.54 -0.36 0.39; O 142: -2.37 -1.34 1.02; Zn 63: -1.48 -0.55 2.44; O 138: -2.13 -0.26 -2.19; O 102: -3.62 2.30 2.16; Ga 8: 2.66 1.52 0.28; Ga 4: -2.17 2.12 3.24; O 126: -4.75 0.81 -0.09; Zn 67: -4.37 -0.98 0.69; O 132: -0.23 4.39 0.01; O 129: -0.30 2.14 -2.92; O 115: -4.16 3.41 -1.08; Ga 10: -1.69 1.09 -3.39; O 148: -1.82 0.42 3.99; O 90: 2.15 -2.74 1.46; Zn 16: 0.51 -3.06 -2.33; O 75: 2.78 0.42 -2.72; Zn 60: 3.68 -0.50 -1.24", "about_this_form": ["Its H is bonded as at charge +1, and metals nearby trap the two further electrons. Except in Ga-rich films with no In, such forms nearly always lie over their site's form at +1 in HSE06, even with the Fermi level at the conduction edge."], "atoms": [{"line": "O 1s of atom 125", "is": "the most changed O within 4 Å", "neighbours_(and_how_many_O_each_metal_has)": "Ga at 1.92 Å (4 O), Zn at 1.97 Å (4 O), Zn at 2.05 Å (4 O), Zn at 2.13 Å (3 O)", "from_the_defect_Å": 2.51, "in_the_perfect_film": "Ga at 1.86 Å (4 O), Zn at 2.02 Å (4 O), Zn at 2.03 Å (4 O), Zn at 2.30 Å (4 O)", "moved_from_there_Å": 0.42, "initial-state_shift_in_r²SCAN_eV": 0.32, "of_which_the_change_from_the_perfect_film_eV": -0.47, "shift_with_the_hole_eV": {"r²SCAN": 0.24, "LAK": 0.27, "HSE06": 0.28}}, {"line": "Zn 2p of atom 51", "is": "the nearest metal to an H on metal", "neighbours": "O at 1.93, 1.99 and 2.13 Å; H at 1.61 Å; nearest metal Ga at 2.69 Å", "from_the_defect_Å": 1.61, "in_the_perfect_film": "O at 1.92, 2.00, 2.02 and 2.02 Å; nearest metal Zn at 2.78 Å", "moved_from_there_Å": 0.23, "initial-state_shift_in_r²SCAN_eV": 0.68, "of_which_the_change_from_the_perfect_film_eV": 0.32, "shift_with_the_hole_eV": {"r²SCAN": 0.38, "LAK": 0.34, "HSE06": 0.38}}, {"line": "Ga 2p of atom 6", "is": "a metal with a share of the trapped electrons", "neighbours": "O at 1.91, 1.98 and 1.99 Å; nearest metal Zn at 2.44 Å", "from_the_defect_Å": 1.62, "in_the_perfect_film": "O at 1.82, 1.83, 1.87 and 1.92 Å; nearest metal Ga at 2.78 Å", "moved_from_there_Å": 0.5, "s_electrons_gained_in_r²SCAN": 0.13, "initial-state_shift_in_r²SCAN_eV": 0.01, "of_which_the_change_from_the_perfect_film_eV": -0.2, "shift_with_the_hole_eV": {"r²SCAN": -0.36, "LAK": -0.37, "HSE06": -0.42}}, {"line": "Zn 2p of atom 17", "is": "a metal with a share of the trapped electrons", "neighbours": "O at 1.99, 2.00 and 2.17 Å; nearest metal Ga at 2.44 Å", "from_the_defect_Å": 1.78, "in_the_perfect_film": "O at 1.92, 1.96, 1.96 and 2.06 Å; nearest metal Ga at 3.03 Å", "moved_from_there_Å": 0.27, "s_electrons_gained_in_r²SCAN": 0.08, "initial-state_shift_in_r²SCAN_eV": 0.56, "of_which_the_change_from_the_perfect_film_eV": 0.73, "shift_with_the_hole_eV": {"r²SCAN": 0.04, "LAK": -0.01, "HSE06": -0.02}}], "other_atoms_within_4_Å": {"columns": "the atom (and its neighbours), its distance from the defect in Å, its initial-state shift in r²SCAN, and the change in that from the perfect film, in eV", "rows": ["Ga 2 (4 O and 1 H, was 4 O) 1.84 0.01 -0.15", "O 111 (Ga3) 2.44 -0.03 -0.28", "O 97 (Ga2Zn) 2.51 -0.07 -0.36", "O 77 (Ga2Zn) 2.54 -0.19 -0.07", "O 84 (Ga2Zn2) 2.59 0.01 0.02", "O 142 (Zn4) 2.67 0.23 0.28", "Zn 63 (3 O, was 4 O) 2.73 0.67 0.37", "O 138 (Ga2Zn) 2.88 0.47 0.19", "O 102 (GaZn2) 2.98 -0.34 -0.06", "Ga 8 (4 O, was 5 O) 3.08 0.05 -0.17", "Ga 4 (4 O) 3.16 -0.27 0.02", "O 126 (Zn4) 3.16 -0.14 0.07", "Zn 67 (4 O) 3.47 -0.07 0.02", "O 132 (Ga3) 3.57 -0.10 -0.38", "O 129 (GaZn2) 3.62 -0.26 -0.07", "O 115 (Ga2Zn2, was Ga2Zn) 3.68 0.78 0.15", "Ga 10 (4 O) 3.68 0.10 0.11", "O 148 (GaZn2) 3.77 -0.05 0.11", "O 90 (GaZn3) 3.78 0.07 -0.44", "Zn 16 (4 O) 3.88 0.10 -0.14", "O 75 (Zn4) 3.91 -0.47 0.00", "Zn 60 (4 O) 3.92 -0.36 -0.07"]}, "initial-state_shifts_in_r²SCAN_of_the_cell's_77_O": {"mean_change_from_the_perfect_film_of_the_15_within_4_Å_eV": -0.09, "greatest_eV": {"here": 0.78, "at_the_same_sites_in_the_perfect_film": 0.79}, "number_over_+0.8_eV": {"here": 0, "at_the_same_sites_in_the_perfect_film": 0}}, "rough_addition_to_the_shifts_beside_the_defect_if_it_were_alone,_with_no_background_or_free_carriers,_as_a_point_charge_in_the_film's_calculated_static_permittivity_eV": -0.25, "mean_seconds_for_one_hole_on_16_vCPUs,_with_the_last_two_starting_from_r²SCAN's_orbitals": {"the start in PBEsol": 170, "r²SCAN": 197, "LAK": 232, "HSE06": 2054}, "run_times": ["r²SCAN ground state, with core levels and field gradients, in VASP, 2 runs (150 atoms): 244 to 501 s each on 16 vCPUs (AMD EPYC, Intel Xeon).", "single points with a core hole in r²SCAN, then LAK, then HSE06, in VASP, 4 runs (150 atoms): 2,156 to 3,484 s each on 16 vCPUs (AMD EPYC, Intel Xeon).", "LAK ground state, with core levels and field gradients, in VASP (150 atoms): 463 s on 16 vCPUs (AMD EPYC).", "HSE06 ground state, with core levels and field gradients, in VASP (150 atoms): 2,900 s on 16 vCPUs (AMD EPYC)."]}